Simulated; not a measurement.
{"material": "A free film of polar orthorhombic (Pca2₁) Hf0.5Zr0.5O2 with (011) faces, 7 layers of cations thick, at its crystal's own lattice, bare", "series": ["A free film of polar orthorhombic (Pca2₁) Hf0.5Zr0.5O2 with (011) faces, at its crystal's own lattice, bare. What changes is the thickness.", "A free film of a compound in the phase polar orthorhombic (Pca2₁) with (011) faces, 7 layers of cations thick, at its crystal's own lattice, bare. What changes is the compound.", "A free film of Hf0.5Zr0.5O2 with faces that come from the fluorite cube's {110}, 7 layers of cations thick, at its crystal's own lattice, bare. What changes is the phase and its face."], "method": "Plane-wave PAW DFT in VASP 6.6.1, with static nuclei and a 600 eV cutoff, on a neutral periodic film of Zr7Hf7O28 with 14 Å of vacuum and a dipole correction. It was cut from the crystal's r²SCAN+rVV10 structure (indexed on a cell of 5.248, 5.039 and 5.061 Å at 90.0°, 90.2° and 90.0°), with a face of 5.248 × 7.142 Å at 89.9°. Hf and Zr fill alternate planes, which cross the film. Energies are on a 2×1 k-mesh that is shifted off Γ. Levels are on a 2×2 one with Γ, which can miss a band's edge, and so are HSE06's energies, as differences from r²SCAN+rVV10's. One-shot HSE06 is HSE06's energy and levels on r²SCAN+rVV10's orbitals, without self-consistency. There is no vibrational energy, substrate or electrode. The learned potential PET-MAD, with an electrostatic term of ours, relaxed 973 arrangements of a face on 2 cuts between the layers of cations, with the inside held, and then 34 whole films. It also relaxed 10 starts made from the forms that like films take at another thickness or strain, in a smaller cell or in a like compound, or from its own with Hf and Zr exchanged. With steps from PET-MAD, r²SCAN+rVV10 relaxed 3 structures, and this is the lowest that keeps the phase. The others ended +0.16 and -0.63 eV from it. No larger cell was searched, and no other phase unless this film or a like one fell into it. Every atom was free, with no symmetry. The other functionals' values are single points on that structure and on its crystal's. By our own marks, a film keeps its phase if at most a twentieth of its middle layers' bonds break, as few are new, and as vectors they lie within 0.35 Å of the crystal's on average. A bond that moves by over 1.2 Å counts as broken.", "known_errors": ["r²SCAN+rVV10's bare surface energies, as means over Wulff shapes, against 17 measured on oxides, nearly all by calorimetry on powders: 28% off on average (our mark is 25%), and 7 are too large in size; the changes between them are 79% off (mark 50%), and 37 of 49 go the right way. This missed our marks. The measurements disagree too: monoclinic ZrO2 has 3.45 J/m² by its heat of solution (Radha et al., 2009), and 1.93 by that of adsorbing water (Drazin and Castro, 2015).", "r²SCAN+rVV10's shifts of the outer atoms, against 18 from diffraction on TiO2, Al2O3, MgO and ZnO: 64% off on average (our mark is 40%), and 12 are too large in size; 16 of 18 have the right sign. This missed our marks.", "The crystals' ionisation energies in HSE06, one-shot or self-consistent, against 9 from photoemission on oxides and GaN: 7% off on average (our mark is 10%), and 3 are too large in size; the changes between them are 71% off (mark 50%), and 24 of 27 go the right way. This missed our marks.", "A search with twice the effort, from another seed, found a lower form, by over 0.02 J/m², in 0 of 40 bare films that keep their phase. The largest gain was 0.00 J/m², or 0% of their mean surface energy.", "The records give the forms so found, but a film with no such start may have missed as much.", "In PBEsol, Quantum ESPRESSO's energies for each area differ from VASP's by 1.1% on average, in 82 of our bare films.", "On average over the 306 of our bare Hf0.5Zr0.5O2 films that had both, one-shot HSE06 differs from self-consistent HSE06 by 0.2% in the energy for each area, +0.05 eV (+0.6%) in the ionisation energy and +0.13 eV (+2.4%) in the gap."], "doubts": ["Some of these results are doubtful; see the notes after them."], "thickness_at_the_crystal's_density_nm": 1.25, "r²SCAN+rVV10_phase": "Of the 67 bonds that its middle has as cut, it has broken 0, and it has made 1 new. As vectors they lie 0.19 Å from the crystal's. The coordination there is 6.4. So it keeps its phase. It is only metastable, as another film that was found lies 0.63 eV a cell (45 meV per cation) lower in r²SCAN+rVV10, at the same lattice. Of the 67 bonds that that one's middle has as cut, it has broken 6, and it has made 6 new. As vectors they lie 0.57 Å from the crystal's. The coordination there is 6.3. So it has left its phase, as it was cut. Of the compound's crystals that we calculated, each turned and strained to fit, the nearest to its middle is tetragonal (P4₂/nmc), with the atoms a root-mean-square 0.30 Å off, and the next is polar orthorhombic (Pca2₁), at 0.49 Å. That is no close fit.", "energies": {"about": "The film's energy over that of its crystal, for the area of its two faces, so it's their mean.", "excess_energy_J_per_m2": {"r²SCAN+rVV10": 2.04, "r²SCAN": 1.788, "PBEsol": 1.679, "LDA": 1.906, "one-shot HSE06": 1.655, "HSE06": 1.648, "spread_as_percent_of_the_main_value": 19}, "the_compound's_usual_phase": "monoclinic (P2₁/c)", "the_film's_energy_over_that_phase's_crystal_meV_per_cation": {"r²SCAN+rVV10": 720.3, "r²SCAN": 652.2, "PBEsol": 616.3, "LDA": 680.2, "one-shot HSE06": 619.1, "HSE06": 617.4}, "its_own_crystal's_part_of_that_meV_per_cation": {"r²SCAN+rVV10": 38.7, "r²SCAN": 54.6, "PBEsol": 55.2, "LDA": 43.3, "one-shot HSE06": 66.1, "HSE06": 66.5}}, "r²SCAN+rVV10_stress": {"about": "The film's stress beyond its crystal's, as the mean of its two faces. It's positive where a face would shrink, and x is along the cell's first axis.", "excess_stress_N_per_m": {"xx": -1.2, "yy": 2.74, "xy": -1.65}}, "r²SCAN+rVV10_polarisation": {"the_crystal's_bound_charge_by_formal_charges": "0.91 e on each face of the cell (39 μC/cm²), positive on the bottom", "cations'_mean_shift_against_the_anions_along_x_y_and_the_normal_A": {"in_the_crystal": [0.016, 0.204, -0.203], "in_the_film's_middle": [0.028, 0.204, -0.057]}, "about_that_shift": "The film's is the crystal's, plus the mean change in each middle cation's offset from the centre of the 8 anions that are its nearest in the unstrained crystal. ", "that_shift_in_the_middle_along_the_crystal's_as_percent_of_it": 64}, "levels_eV": {"the_top's_vacuum_over_the_bottom's": {"r²SCAN+rVV10": 1.82, "r²SCAN": 1.82, "PBEsol": 1.66, "LDA": 1.66, "HSE06": 1.97}, "about_the_edges": "Against the vacuum beside each face. The film's own edges are its last filled and first empty levels, wherever in the film they lie. The crystal's edges are those of the bulk, placed by the mean potential at the middle layers' cations, so they leave out surface states and confinement.", "the_film's_own_edges": {"r²SCAN+rVV10": {"top": {"ionisation_energy": 6.36, "electron_affinity": 3.62}, "bottom": {"ionisation_energy": 4.54, "electron_affinity": 1.8}, "gap": 2.74}, "one-shot HSE06": {"top": {"ionisation_energy": 7.11, "electron_affinity": 3.26}, "bottom": {"ionisation_energy": 5.29, "electron_affinity": 1.43}, "gap": 3.86}, "HSE06": {"top": {"ionisation_energy": 7.06, "electron_affinity": 3.47}, "bottom": {"ionisation_energy": 5.09, "electron_affinity": 1.5}, "gap": 3.59}}, "the_crystal's_edges": {"r²SCAN+rVV10": {"top": {"ionisation_energy": 7.29, "electron_affinity": 2.71}, "bottom": {"ionisation_energy": 5.47, "electron_affinity": 0.89}, "gap": 4.58}, "one-shot HSE06": {"top": {"ionisation_energy": 8.04, "electron_affinity": 2.25}, "bottom": {"ionisation_energy": 6.22, "electron_affinity": 0.42}, "gap": 5.79}, "HSE06": {"top": {"ionisation_energy": 8.06, "electron_affinity": 2.35}, "bottom": {"ionisation_energy": 6.1, "electron_affinity": 0.39}, "gap": 5.71}}}, "r²SCAN+rVV10_structure": {"about": "Coordinations are Hoppe's effective ones, with their weighted bond lengths. An anion's charge is Bader's, with its hydrogens'. A face's anions are those down to 1.2 Å under its outer layer of cations.", "space_group_within_0.05_A": "P1", "its_cut_leaves_two_like_faces": false, "the_crystal": {"coordination": 6.8, "bond_A": 2.139, "bader_charge_e": 2.67, "anions": ["4 O on 3 cations at 2.11 Å, -1.33 e", "4 O on 4 cations at 2.18 Å, -1.34 e"]}, "layers_of_cations_from_the_top": {"coordination": [5.2, 6.4, 6.5, 6.4, 6.2, 6.7, 5.3], "bond_A": [2.083, 2.135, 2.124, 2.127, 2.112, 2.144, 2.077], "bader_charge_e": [2.61, 2.66, 2.67, 2.67, 2.66, 2.66, 2.58]}, "spacings_between_them_A": [1.522, 1.926, 1.772, 1.736, 2.045, 1.346], "their_changes_from_the_crystal's_percent": [-15.2, 8.4, -1.3, -2.3, 14.0, -24.3], "each_face's_anions_and_any_foreign_ones_inside": {"top": ["2 O on 2 cations at 2.00 Å, -1.25 e", "3 O on 3 cations at 2.12 Å, -1.31 e"], "bottom": ["1 O on 2 cations at 2.01 Å, -1.28 e", "3 O on 3 cations at 2.14 Å, -1.32 e"]}, "cell_A": [[5.248, 0.0, 0.0], [0.018, 7.142, 0.0], [0.0, 0.0, 25.5]], "fractional_positions": {"O": "0.0718 0.2400 0.7265; 0.2088 0.7522 0.7061; 0.6129 0.1207 0.6998; 0.7402 0.7041 0.6979; 0.3389 0.4663 0.6500; 0.2418 0.0092 0.6341; 0.8433 0.4002 0.6337; 0.7570 0.9594 0.6214; 0.1302 0.7223 0.5801; 0.6204 0.6534 0.5654; 0.2159 0.2523 0.5620; 0.7154 0.2115 0.5540; 0.3337 0.9677 0.5070; 0.8431 0.9039 0.4939; 0.2644 0.5054 0.4915; 0.7636 0.4713 0.4852; 0.1254 0.2261 0.4398; 0.6168 0.1551 0.4212; 0.2128 0.7507 0.4183; 0.7086 0.7140 0.4139; 0.8400 0.3989 0.3605; 0.3103 0.4721 0.3551; 0.2706 0.0096 0.3512; 0.7735 0.9733 0.3430; 0.6993 0.6411 0.2894; 0.1856 0.7450 0.2818; 0.2656 0.2384 0.2760; 0.7820 0.2299 0.2735", "Hf": "0.0266 0.4943 0.6969; 0.5202 0.2203 0.6303; 0.0202 0.9968 0.5626; 0.5183 0.7283 0.4912; 0.0165 0.5031 0.4259; 0.5372 0.2304 0.3394; 0.0425 0.0110 0.2879", "Zr": "0.9554 0.9906 0.6957; 0.4678 0.7484 0.6429; 0.9591 0.4847 0.5596; 0.4631 0.2423 0.4920; 0.9584 0.9844 0.4211; 0.4815 0.7422 0.3473; 0.0116 0.4740 0.2932"}}, "notes_on_the_results": {"doubts": ["By formal charges, the crystal's polarisation and any moved ions leave over 11 μC/cm² on each face. So its energy and stress include those of the field and the changed polarisation throughout it, and aren't its faces' own.", "Any faces with which it leaves its phase are passed over, so its faces needn't be those that it has at other thicknesses.", "No barrier towards the lower film was calculated, so this one may only rest on a shoulder on the way there."]}, "run_times": ["a crystal's r²SCAN+rVV10 relaxation in VASP, with steps from PET-MAD, 5 runs (12 to 24 atoms): 246 to 776 s each on 16 vCPUs (AMD EPYC, Intel Xeon).", "a search of the faces with the learned potential PET-MAD, 2 runs (42 atoms): 455 to 1,009 s each on 16 vCPUs (AMD EPYC).", "a film's r²SCAN+rVV10 relaxation in VASP, with steps from PET-MAD, 3 runs (42 atoms): 349 to 376 s each on 16 vCPUs (AMD EPYC).", "relaxations with the learned potential PET-MAD (42 atoms): 72 s on 8 vCPUs (AMD EPYC).", "a film's single points in VASP, in r²SCAN+rVV10, r²SCAN, PBEsol and the LDA, with Bader's charges by critic2 (42 atoms): 688 s on 16 vCPUs (AMD EPYC).", "a film's one-shot HSE06 single point in VASP, after one in r²SCAN+rVV10 (42 atoms): 523 s on 16 vCPUs (AMD EPYC).", "a film's HSE06 single point in VASP, after one in r²SCAN+rVV10 (42 atoms): 2,645 s on 32 vCPUs (AMD EPYC).", "a crystal's single points in VASP, in r²SCAN+rVV10, r²SCAN, PBEsol and the LDA, with Bader's charges by critic2 (12 atoms): 135 s on 8 vCPUs (AMD EPYC).", "a crystal's one-shot HSE06 single point in VASP, after one in r²SCAN+rVV10, 3 runs (12 atoms): 174 to 210 s each on 8 vCPUs (AMD EPYC).", "a crystal's HSE06 single point in VASP, after one in r²SCAN+rVV10, 3 runs (12 atoms): 929 to 1,441 s each on 32 vCPUs (AMD EPYC).", "a crystal's single points in VASP, in r²SCAN+rVV10, r²SCAN, PBEsol and the LDA, with Bader's charges by critic2, 2 runs (12 atoms): 169 to 322 s each on 16 vCPUs (AMD EPYC)."]}